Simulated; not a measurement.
{"formula": "InTiF5", "space_group": "Immm", "property": "Pockels effect", "method": {"name": "the symmetry of the structure as r²SCAN+U (U = 1.4 eV on Ti) relaxed it, within 0.03 Å", "program": "dft", "known_error": "It is exact for that structure, but the relaxation can lose a weak distortion, and can't find one that the starting structure's symmetry forbids."}, "notes": ["The remaining notes are on the crystal's structure and ground state.", "In our tests on five chlorides and bromides, the gap in r²SCAN with a U was up to 1.5 eV too narrow. We have tested no fluoride, whose gap may be several eV too narrow."], "structure": {"cell": {"a": 3.913, "b": 7.67, "c": 8.95}, "sites": [["In", "2a", 0, 0, 0], ["Ti", "2c", 0.5, 0.5, 0], ["F", "2d", 0.5, 0, 0.5], ["F", "4h", 0, 0.2421, 0.5], ["F", "4i", 0, 0, 0.2949]], "relaxed_in": "r²SCAN+U (U = 1.4 eV on Ti)", "starting_structure": "a calculated one from the Alexandria database"}, "values": {"largest_r_pm_per_V": 0.0, "largest_n3r_pm_per_V": 0.0, "largest_n3r_over_the_permittivity_along_the_field_pm_per_V": 0.0}, "ground_state": {"method": "r²SCAN+U", "program": "dft", "energy_above_hull_meV_per_atom": 85, "magnetic_order": "none"}, "notes_on_the_results": {"notes": ["It is zero, since the crystal has an inversion centre.", "The remaining notes are on the crystal's structure and ground state.", "The crystal's relaxation began in space group Imm2 with 7 atoms in the primitive cell, and ended within 0.03 Å of the higher symmetry of space group Immm."]}}